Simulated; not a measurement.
{"material": "amorphous Sb₅Se₈₇Te₈", "nominal_atomic_percent": {"Sb": 5.0, "Se": 87.0, "Te": 8.0}, "how_its_cells_were_made": "A learned potential (a NEP) cooled 6 melts of about 100 atoms (starting temperature 1200 K) at 0.7 K/ps, under 0.3 GPa, and another, PET-MAD, annealed them. VASP, in r²SCAN+rVV10 without spin, then relaxed each glass's atoms and volume at 0 K. The melts were cooled under a load, which was chosen to bring six trial glasses near their measured densities. So fast a quench leaves more disorder than a real glass has, and the composition may really crystallise or unmix.", "cells": 5, "density": {"method": "The volume that VASP's r²SCAN+rVV10 gave after the learned potential's quench.", "known_error": "It was about 4% under the measured density in 32 chalcogenide glasses and films.", "g_per_cm3": 4.5}, "thermal_conductivity": {"method": "Calculated by the harmonic theory of Allen and Feldman, in r²SCAN+rVV10 without spin, by our plane-wave PAW DFT code. That relaxed each cell's atoms again at its volume, to 0.003 eV/Å, and found its force constants by perturbation theory, at 300 eV and Γ. They were interpolated to 4×4×4 wavevectors, with the long-ranged forces of the Born charges. Those forces are left out in cells 2 and 3, and the levels there are smeared by 0.05 eV. A mode's diffusivity sums its couplings to the others by the heat flux, and we gave that sum's delta function a Gaussian's standard deviation of 0.31 to 0.34 meV, which is four spacings of the lower half of the modes. The modes have Bose–Einstein statistics, and the structure is frozen at every temperature. Anharmonicity, the long free paths of sound waves, any electrons' heat and a film's interfaces are left out.", "known_error": "It usually reads low, and it failed its check on changes. For about 35 chalcogenide glasses and films at room temperature, it gave a median of about 0.75 of the measured value, and 0.6 to 1.15 for eight in ten. Most bulk selenides read about 0.7, as did Ge₂Sb₂Te₅, the best-measured film, while one laboratory's films and two Te-rich glasses mostly read high. It followed the changes among bulk Ge–Ga–Se glasses, but among like tellurides it did worse than assuming none. Other temperatures are unchecked, and many such glasses soften or crystallise below 600 K.", "numerical_tests": "In tests on about ten chalcogenide cells, another k-point moved the value at 300 K by up to 4%, and the recommended 500 eV by about 1% at most. Leaving out the Born charges' forces lowered it by 2 to 6%. VASP's force constants, with our own sum, gave 7% more in one cell. Twice the atoms moved GeSe₂'s by −1 ± 3%.", "cautions": ["Some of these results are doubtful; see the notes after them."], "at_300_k_w_per_m_k": 0.133, "its_standard_error_over_the_cells": 0.0006, "by_cell_at_300_k_w_per_m_k": {"1": 0.132, "2": 0.135, "3": 0.132, "4": 0.133, "5": 0.132}, "thermal_diffusivity_at_300_k_mm2_per_s": 0.105, "by_temperature_w_per_m_k": {"100 K": 0.125, "150 K": 0.129, "200 K": 0.131, "250 K": 0.132, "300 K": 0.133, "400 K": 0.133, "500 K": 0.134, "600 K": 0.134}, "notes_on_the_results": {"cautions": ["In cell 3, some interpolated modes away from Γ are imaginary, and are left out.", "Cell 2: Its response to a field was very uneven, or off by over 10% by the program's estimate, so it was run again without the field."]}}, "minimum_thermal_conductivity": {"method": "Cahill and Pohl's formula, for comparison, with the speeds of sound from Voigt's averages of VASP's r²SCAN+rVV10 elastic constants. For those a learned potential proposed how the ions follow a strain.", "known_error": "It reads high. For about 35 chalcogenides, the value at 300 K was a median 1.3 times the measured one, and 1.1 to 2.1 for eight in ten. Such cells' Young's moduli average about 14% under the measured ones, so the speeds are probably a little low.", "longitudinal_and_transverse_speeds_km_per_s": [2.01, 1.08], "at_300_k_w_per_m_k": 0.23, "at_high_temperature_w_per_m_k": 0.23}, "thermodynamics": {"method": "Our harmonic sums over the same r²SCAN+rVV10 modes of our DFT code, at constant volume.", "known_error": "They weren't checked against measurements. They leave out anharmonicity, expansion, the glass transition and the configurational entropy.", "heat_capacity_j_per_g_k": {"100 K": 0.22, "150 K": 0.253, "200 K": 0.269, "250 K": 0.277, "300 K": 0.282, "400 K": 0.286, "500 K": 0.289, "600 K": 0.29}, "vibrational_entropy_at_300_k_j_per_k_and_mole_of_atoms": 45.6, "zero_point_energy_mev_per_atom": 22.9}, "vibrations": {"method": "Our sums over the same harmonic r²SCAN+rVV10 modes and Allen–Feldman diffusivities of our DFT code, with the cells pooled. A participation ratio is 1 where all atoms share a mode's energy equally.", "known_error": "They weren't checked against measurements. In four cells of various glasses, VASP's wavenumbers agreed within about 5 cm⁻¹ (root mean square). So small a cell describes the lowest band poorly, and overstates a localised mode's participation ratio.", "columns": ["per cent of the modes", "their mean diffusivity in mm²/s", "per cent of the conductivity at 300 K", "their mean participation ratio at Γ", "per cent of the infrared intensity at Γ, by the Born charges of cells 1, 4 and 5"], "by_wavenumber_per_cm": {"0 to 20": [4.1, 0.388, 16.0, 0.45, 0.4], "20 to 40": [11.9, 0.241, 28.4, 0.5, 3.0], "40 to 60": [13.6, 0.173, 23.2, 0.49, 4.9], "60 to 80": [11.1, 0.119, 13.1, 0.43, 7.4], "80 to 100": [9.9, 0.088, 8.5, 0.36, 9.6], "100 to 120": [9.1, 0.061, 5.4, 0.3, 8.5], "120 to 140": [5.4, 0.031, 1.6, 0.18, 6.7], "140 to 160": [2.4, 0.014, 0.3, 0.07, 10.9], "160 to 180": [2.3, 0.016, 0.3, 0.06, 8.2], "180 to 200": [4.6, 0.014, 0.6, 0.07, 13.8], "200 to 220": [5.5, 0.015, 0.7, 0.11, 9.5], "220 to 240": [6.2, 0.011, 0.6, 0.1, 6.7], "240 to 260": [7.0, 0.011, 0.6, 0.09, 6.0], "260 to 280": [5.8, 0.009, 0.4, 0.08, 4.1], "280 to 300": [1.1, 0.002, 0.0, 0.03, 0.3], "300 to 320": [0.2, 0.0, 0.0, 0.02, 0.2]}}, "dielectric_response": {"method": "Perturbation theory in r²SCAN+rVV10 by our DFT code, on one shifted k-point, with the ions' part from the harmonic modes at Γ. One soft mode can dominate that part in a cell, so these are medians over cells 1, 4 and 5.", "known_error": "These weren't checked against measurements, and defect levels in a quenched cell's gap can inflate them. In 99 chalcogenide cells the electronic constant was a median 6% above that of a method in VASP, and the static one 9%. In cells 1 and 4, the program warned that the k-points may be too few for this response.", "electronic_dielectric_constant": 9.39, "static_dielectric_constant": 13.9, "mean_born_charges_e": {"Sb": 2.67, "Se": -0.23, "Te": 1.09}}, "notes_on_the_results": {"remarks": ["One melt gave no relaxation. The relaxation stalled."]}, "run_times": ["r²SCAN+rVV10 relaxation, perturbation theory with a field and Allen–Feldman sums in our DFT code, 4 runs (97 to 103 atoms): 1,067 to 3,154 s each on 16 vCPUs (AMD EPYC).", "r²SCAN+rVV10 relaxation, perturbation theory and Allen–Feldman sums in our DFT code, 2 runs (102 atoms): 2,918 to 2,936 s each on 16 vCPUs (AMD EPYC)."]}